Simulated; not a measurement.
{"formula": "Ti5Co3", "space_group": "P4/mmm", "property": "relaxed structure and formation energy", "method": {"name": "r²SCAN", "program": "dft", "known_error": "On magnetic metals in our tests, it missed measured formation enthalpies by 0.08 eV per atom and volumes by 2% on average."}, "notes": ["A learned potential took the relaxation's first steps, and DFT finished it. No distortion of lower symmetry was looked for, except any that an order of spins or orbitals brings, so the crystal may be unstable against one.", "The hull is built from a list of measured and predicted phases of these elements, in the same method. Most of those were relaxed by a learned potential and then loosely by DFT, which in a few left the potential's cell as it was.", "In our tests the cohesive energies of 22 transition metals missed by 0.4 eV per atom on average, and a compound carries its elements' errors in proportion.", "The states at the Fermi level are averaged over about 0.1 eV.", "A label such as Ti1 counts that element's sites, in the structure's order.", "The formation energy is relative to ω-Ti (lower in r²SCAN than its usual form) and ferromagnetic fcc Co (lower in r²SCAN than its usual form).", "Our list of phases has no other structure of this formula, so none was compared.", "r²SCAN puts the magnetic metals Cr, Fe and Co too low in energy beside many of their compounds, so one that has been made can seem unstable, most of all where that element is among its competing phases. In our tests, the formation energies of CoSb, Co₂P, Zr₂Co, HfCo₂, FeGe, FeSi and Cr₃Si lay about 0.1 to 0.2 eV per atom above measured ones, but those of Pt's alloys with Cr or Fe (CrPt₃, FePt, FePt₃ and Fe₃Pt) lay about as far below.", "r²SCAN can give a metal moments that are too large, or that the real one lacks, and can choose the wrong order."], "values": {"formation_energy_eV_per_atom": -0.296, "energy_above_hull_meV_per_atom": 10, "cohesive_energy_eV_per_atom": 5.0, "band_gap_eV": 0.0, "states_at_fermi_level_per_eV_per_atom": 0.65, "unenhanced_sommerfeld_coefficient_mJ_per_K2_per_mol_of_atoms": 1.52, "density_g_per_cm3": 6.09, "volume_Å3_per_atom": 14.19, "magnetic_order": "ferromagnetic", "kind_of_order_is_decided_in_this_method": true, "net_moment_μB_per_formula_unit": 1.94, "dimensions_of_bonding": 3, "is_polar": false, "nearest_neighbours_Å": {"Ti–Co": 2.58}, "neighbours": {"Ti1": "8 Co at 2.58 Å and 6 Ti (4 at 2.99 and 2 at 3.00 Å)", "Ti2": "4 Co at 2.61 Å and 9 Ti (4 at 2.81, 4 at 2.99 and 1 at 3.00 Å)", "Ti3": "4 Co at 2.59 Å and 9 Ti (4 at 2.81, 1 at 2.98 and 4 at 2.99 Å)", "Co1": "8 Ti at 2.59 Å and 4 Co at 2.99 Å", "Co2": "8 Ti (4 at 2.58 and 4 at 2.61 Å) and 5 Co (1 at 2.96 and 4 at 2.99 Å)"}, "lowest_mixture_of_other_formulas": [{"formula": "TiCo", "space_group": "Pm-3m", "share_of_atoms": 0.75, "formation_energy_eV_per_atom": -0.408, "structure_is_from": "the Materials Project"}, {"formula": "Ti", "share_of_atoms": 0.25}], "energy_above_that_mixture_meV_per_atom": 10}, "structure": {"cell": {"a": 2.993, "c": 12.674}, "sites": [["Ti", "1a", 0, 0, 0], ["Ti", "2g", 0, 0, 0.237], ["Ti", "2h", 0.5, 0.5, 0.3823], ["Co", "1b", 0, 0, 0.5], ["Co", "2h", 0.5, 0.5, 0.1167]], "relaxed_in": "r²SCAN", "before_relaxation": {"source": "a calculated one from the Open Quantum Materials Database", "space_group": "P4/mmm", "cell": {"a": 2.984, "c": 12.445}, "sites": [["Ti", "1a", 0, 0, 0], ["Ti", "2g", 0, 0, 0.2365], ["Ti", "2h", 0.5, 0.5, 0.3807], ["Co", "1b", 0, 0, 0.5], ["Co", "2h", 0.5, 0.5, 0.1133]]}}, "notes_on_the_results": {"notes": ["The relaxed crystal is itself among the listed phases, one from OQMD."]}, "run_times": {"relaxation_and_ground_state": ["The learned potential PET-OMat, first guess at the structure, which DFT may not use (8 atoms): 9 s on 4 vCPUs (AMD EPYC).", "r²SCAN single point, 14 runs: from 11 s (8 atoms, 98 k-points, spin-polarised) to 1.8 min (8 atoms, 864 k-points, spin-polarised) on 4 vCPUs (AMD EPYC), summing to 10 min.", "r²SCAN single point, 5 runs (spin-polarised): from 14 s (16 atoms, 196 k-points, light settings) to 2.5 min (32 atoms, 200 k-points, light settings) on 16 vCPUs, summing to 4.1 min.", "r²SCAN relaxation, 3 runs (spin-polarised): from 40 s (16 atoms, 162 k-points, 5 steps) to 3.7 min (16 atoms, 180 k-points, 7 steps) on 16 vCPUs, summing to 5.2 min.", "r²SCAN single point with band energies (8 atoms, 784 k-points, bands at 207 k-points, spin-polarised): 21 s on 16 vCPUs (AMD EPYC).", "Together these used 3.3 vCPU-hours."]}}